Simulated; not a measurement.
{"formula": "Au", "space_group": "Fm-3m", "property": "surface energy and work function", "of": {"face": "(1 1 0)", "termination": "Au, with Au at 1.46 Å beneath it as cut"}, "method": {"name": "r²SCAN on a slab", "program": "dft", "known_error": "In our r²SCAN tests, work functions were 0.2 eV too low on average and up to 0.7 (37 faces of 16 crystals), and five elements' mean surface energies within 21% of measurement; compounds' are untested."}, "notes": ["The surface stress is rough: in our test on one face of a metal, it went from 0.8 to 1.9 N/m with the mesh and the thickness.", "The cut breaks 49.9 Au–Au (2.92 Å) bonds per nm², for the two new faces together.", "The slab is bare and stoichiometric. A learned potential (PET-OMat) chose its cut and starting positions, from which r²SCAN relaxed it. A reconstruction may have been missed, and no other thickness was tried.", "The values leave out spin–orbit coupling."], "values": {"surface_energy_J_per_m2": 1.09, "work_function_eV": 4.92, "tensile_surface_stress_averaged_over_directions_N_per_m": 1.4, "outer_atoms_move_out_from_slab_middle_A": {"Au": -0.12}}, "measured": ["The measured work function is 5.13 eV, by ultraviolet photoemission, on a sputter-cleaned sample (Greczynski, arXiv:2405.10919, 2024).", "The measured work function is 5.22 eV, on the (100) face, by photoemission, on a single crystal (quoted by Patra et al., arXiv:1702.08515, 2017).", "The measured work function is 5.16 ± 0.22 eV, on the (110) face (quoted by Patra et al., arXiv:1702.08515, 2017).", "The measured work function is 5.3 ± 0.1 eV, on the (111) face, by ultraviolet photoemission, on a single crystal (Stummo et al., Langmuir, 2023).", "A measured value depends on the face, and on how clean and flat the surface was.", "Measured on Au (fcc, Fm-3m): mean surface energy 1.4 J/m².", "Measured on Au (Fm-3m): mean surface energy 1.35 J/m² (solid-vapor).", "Measured: work function 5.37 eV (fcc, (110) face).", "Measured: work function 5.2 eV (fcc, single crystal, (110) face)."], "structure": {"cell": {"a": 4.124}, "sites": [["Au", "4a", 0, 0, 0]], "relaxed_in": "r²SCAN", "starting_structure": "a measured one from the Crystallography Open Database", "slab": {"atoms": 11, "thickness_A": 16.0, "surface_cell": {"a": 2.92, "b": 4.12, "gamma": 90.0}}}, "ground_state": {"method": "r²SCAN", "program": "dft", "energy_above_hull_meV_per_atom": 0, "magnetic_order": "none"}, "notes_on_the_results": {"notes": ["Another cut of this face gives 1.0 J/m²."]}, "run_times": {"this_property": ["The learned potential PET-OMat, screening and relaxations of candidate slabs, 3 runs (at most 112 atoms): from 20 s (1 face) to 31 s (7 faces) on 16 vCPUs, summing to 76 s.", "r²SCAN relaxation in a fixed cell, 2 runs (169 k-points, cell with vacuum): 26 s (7 atoms, 5 steps) and 31 s (8 atoms, 3 steps) on 4 vCPUs (AMD EPYC).", "r²SCAN relaxation in a fixed cell, 2 runs (cell with vacuum, 4 steps): 26 s (11 atoms, 117 k-points) and 66 s (22 atoms, 65 k-points) on 16 vCPUs (AMD EPYC).", "r²SCAN single point, 6 runs: from 14 s (1 atom, 11,552 k-points) to 86 s (11 atoms, 266 k-points, cell with vacuum) on 4 vCPUs, summing to 3.5 min.", "r²SCAN single point, 2 runs: 17 s (2 atoms, 5,985 k-points) and 37 s (22 atoms, 133 k-points, cell with vacuum) on 16 vCPUs (AMD EPYC).", "Together these used 77 vCPU-minutes.", "These runs were for 4 cuts of its faces together."]}}